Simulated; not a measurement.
{"formula": "SrFeO2I", "space_group": "C2/m", "property": "effective masses", "method": {"name": "r²SCAN+U without spin–orbit coupling or phonons, as the bare bands' conductivity masses, averaged over each edge's carriers at 300 K", "program": "The DFT code and BoltzTraP2 26.3.1"}, "notes": ["The layers lie in the ab plane.", "A carrier's mass is the harmonic mean over directions.", "The distance to the next band is the least at one k-point, among the states within 0.1 eV of the edge.", "The masses are averaged over magnetic domains.", "Spin–orbit coupling on its heavy atoms can change the masses markedly.", "The moments are held in their order, which a real crystal may have lost at 300 K. Another order, even of nearly the same energy, can halve or double a heavy mass.", "Values are capped at 50 mₑ. A heavier mass is only rough, and the interpolation's noise can make it far too light.", "These masses can depend strongly on the U, and with the same U two codes differed by a quarter in one of our tests. Real carriers in such a crystal may hop as small polarons, which are left out.", "The remaining notes are on the crystal's structure and ground state.", "In our tests on oxides, the gap in r²SCAN with a U missed measured ones by 0.5 eV on average, and was about as often too wide as too narrow.", "r²SCAN+U can choose the wrong magnetic order, or give one to a crystal that really has none."], "caution": "Some of these results are doubtful; see the notes after them.", "values": {"electron_mass_mₑ": 22, "electron_masses_by_direction_mₑ": {"along a": 14, "along b": 16, "normal to the ab plane": "over 50"}, "electron_mass_within_layers_mₑ": 15, "electron_density_of_states_mass_mₑ": 10, "effective_density_of_conduction_states_at_300_K_per_cm3": 8e+20, "distance_to_the_next_conduction_band_of_its_spin_eV": 0.01, "hole_mass_mₑ": 1.0, "hole_masses_by_direction_mₑ": {"along b": 0.34, "along a": 11, "normal to the ab plane": "over 50"}, "hole_mass_within_layers_mₑ": 0.67, "hole_density_of_states_mass_mₑ": 3.5, "effective_density_of_valence_states_at_300_K_per_cm3": 1.6e+20, "distance_to_the_next_valence_band_of_its_spin_eV": 0.07}, "structure": {"cell": {"a": 9.976, "b": 4.073, "c": 11.702, "beta": 100.59}, "sites": [["Sr", "4i", 0.0891, 0, 0.2237], ["Fe", "4i", 0.3614, 0, 0.999], ["O", "4i", 0.1773, 0, 0.0305], ["O", "4i", 0.4814, 0, 0.882], ["I", "4i", 0.1721, 0, 0.6442]], "relaxed_in": "r²SCAN+U (U = 2.5 eV on Fe)", "starting_structure": "a calculated one from the Open Quantum Materials Database"}, "ground_state": {"method": "r²SCAN+U", "program": "dft", "energy_above_hull_meV_per_atom": 38, "magnetic_order": "antiferromagnetic"}, "notes_on_the_results": {"notes": ["Electrons: 14.2 mₑ along a, 16.1 along b and 490 normal to the ab plane, with a harmonic mean of 22.3. Within the layers the mass runs from 14.2 mₑ along a to 16.1 along b, with a harmonic mean of 15.1. Their density-of-states mass, with all bands and valleys, is 10.1 mₑ. At the edge's own wavevector, the next band of its spin lies 0.16 eV higher. Among the states within 0.1 eV of the edge, that vertical distance falls to about 0.01 eV.", "Holes: 0.34 mₑ along b, 10.9 along a and 6500 normal to the ab plane, with a harmonic mean of 1.00. Within the layers the mass runs from 0.34 mₑ along b to 10.9 along a, with a harmonic mean of 0.67. Their density-of-states mass, with all bands and valleys, is 3.50 mₑ. At the edge's own wavevector, the next band of its spin lies 0.20 eV lower. Among the states within 0.1 eV of the edge, that vertical distance falls to about 0.07 eV.", "The magnetic cell is twice as large as the crystal's primitive cell. That folds the bands, so the next band can be the same one, brought from another wavevector.", "The remaining notes are on the crystal's structure and ground state.", "The crystal's relaxation moved far from the starting structure.", "In its magnetic order, a distortion strains the crystal by up to 0.2% and shifts atoms by up to 0.01 Å, which is averaged out in the structure that is given."], "on_the_method": {"known_error": "We have no test on magnets or on bands as narrow as its electrons', whose masses depend strongly on the functional and the U, and whose real carriers often hop as small polarons."}}, "run_times": {"this_property": ["r²SCAN+U single point with band energies, 6 runs (20 atoms, 100 k-points, spin-polarised): from 19 s (bands at 1 k-point) to 2.0 min (bands at 320 k-points) on 16 vCPUs (Intel Xeon), summing to 8.9 min.", "BoltzTraP2, band interpolation and Boltzmann transport (20 atoms, 14 bands, 563 irreducible k-points): 6 s on 4 vCPUs (AMD EPYC).", "Together these used 2.4 vCPU-hours."]}}